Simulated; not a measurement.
{"formula": "HoCuPb", "space_group": "P6_3/mmc", "property": "Bader charges", "method": {"name": "r²SCAN, with Bader's analysis of the density", "program": "our DFT code", "known_error": "In our tests on ten compounds of lanthanides with 4f in the core, our DFT code's charge on the lanthanide was 0.03 to 0.08 e higher than VASP's, and no other element's differed by more."}, "notes": ["A Bader charge is not an oxidation state: in a salt it's usually smaller, and in an alloy it also counts how the atoms share the space.", "Our own script averages the atoms' charges, and gives any maximum of the density on a bond between two like atoms of a non-metal or metalloid to those atoms.", "Electrons between the atoms, as in an electride, count as an atom's unless the density has a maximum there.", "The values leave out spin–orbit coupling.", "The remaining notes are on the crystal's structure and ground state.", "A real form can lie above another if it is made at high pressure or temperature. DFT can also misrank two forms, as r²SCAN puts rutile above anatase, and hcp Co above bcc.", "Ho is calculated as trivalent, with its 4f electrons held in the core, so their moment and levels are left out. Its PAW file is pslibrary's, regenerated with an added f projector that was set by agreement with VASP.", "The ground state's values with spin–orbit coupling are our DFT code's without it, plus the changes that VASP finds in r²SCAN, since our DFT code can't add it with our PAW files that hold 4f electrons in the core."], "structure": {"cell": {"a": 4.543, "c": 7.425}, "sites": [["Ho", "2a", 0, 0, 0], ["Cu", "2c", "1/3", "2/3", 0.25], ["Pb", "2d", "1/3", "2/3", 0.75]], "relaxed_in": "r²SCAN", "starting_structure": "a calculated one from the Materials Project"}, "values": {"mean_charges_e": {"Ho": 1.56, "Cu": -0.43, "Pb": -1.13}, "mean_basin_volumes_Å3": {"Ho": 17.7, "Cu": 17.9, "Pb": 30.7}}, "ground_state": {"method": "r²SCAN", "program": "our DFT code", "energy_above_hull_meV_per_atom": 100, "magnetic_order_without_4f_moments": "none"}, "notes_on_the_results": {"notes": ["The remaining notes are on the crystal's structure and ground state.", "The crystal lies 100 meV per atom above another structure of this formula, one built by analogy with a form of HoAuPb, in space group F-43m."]}, "run_times": {"this_property": ["Our DFT code, r²SCAN single point with Bader charges (6 atoms, 847 k-points): 30 s on 4 vCPUs (AMD EPYC)."]}}